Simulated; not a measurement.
{"formula": "Cs3Gd2Cl9", "space_group": "P-3m1", "property": "refractive index and optical absorption", "method": {"name": "r²SCAN+rVV10 by independent particles, moved to HSE06's gap, without excitons, local fields, phonons or spin–orbit coupling", "program": "dft", "known_error": "We have no test on magnets, and in our tests on 54 other crystals with direct gaps over 1.2 eV, it missed the refractive index measured below the gap by 3% on average."}, "notes": ["In a magnet one shift for all transitions is crude, and those within an ion's own shell, which colour many such crystals, are missing. r²SCAN+rVV10 misplaces the f levels of Gd, so the transitions from or to them are unreliable.", "The onsets rest on HSE06's gap, which is too narrow in such halides, and leave out excitons, which lower a real edge and so take back part of that error. In our tests on five, that gap lay from 1.5 eV under the measured edge of absorption to 0.3 above it.", "The remaining notes are on the crystal's structure and ground state.", "The gap of a halide in r²SCAN+rVV10 is typically 25 to 35% too narrow, by our tests.", "r²SCAN+rVV10 can choose the wrong magnetic order, or give one to a crystal that really has none."], "caution": "The crystal's structure or ground state is in some doubt; see the notes after the results.", "values": {"refractive_index_at_long_wavelengths": 1.68, "electronic_permittivity": 2.83, "refractive_index_at_589_nm": 1.7, "refractive_index_at_589_nm_by_polarisation": {"across c": 1.71, "along c": 1.7}, "birefringence_at_long_wavelengths": 0.01, "birefringence_at_589_nm": 0.01, "abbe_number": 49, "onset_of_direct_absorption_at_1_per_μm_eV": 6.02, "onset_above_band_gap_eV": 0.16, "onset_of_direct_absorption_at_10_per_μm_eV": 6.9, "direct_absorption_at_589_nm_per_μm": 0, "efficiency_of_an_ideal_solar_cell_0.5_μm_thick_by_direct_absorption_percent": 0.0}, "structure": {"cell": {"a": 7.467, "c": 9.326}, "sites": [["Cs", "1a", 0, 0, 0], ["Cs", "2d", "1/3", "2/3", 0.3529], ["Gd", "2d", "1/3", "2/3", 0.816], ["Cl", "3e", 0.5, 0, 0], ["Cl", "6i", 0.1644, 0.8356, 0.6723]], "relaxed_in": "r²SCAN+rVV10", "starting_structure": "a calculated one from the Open Quantum Materials Database"}, "ground_state": {"method": "r²SCAN+rVV10", "program": "dft", "energy_above_hull_meV_per_atom": 17, "magnetic_order": "antiferromagnetic", "kind_of_order_is_decided_in_this_method": false}, "notes_on_the_results": {"notes": ["Every transition is moved up by 1.66 eV, which makes the least direct gap 5.92 eV, as in HSE06. The band gap in HSE06 is 5.85 eV, and without phonons nothing is absorbed between the two.", "The transition across r²SCAN+rVV10's least direct gap, at A, is forbidden or nearly so: its Kane energy 2|p|²/m is under 0.01 eV. The first transition at that point whose mean Kane energy is 1 eV or more lies 1.02 eV higher.", "Up to 13 eV, the mean ε₂, smoothed by 0.1 eV, has peaks of 0.45 at 6.3 eV, 2.3 at 7.7 eV, 2.8 at 8.4 eV and 3.7 at 9.3 eV.", "The remaining notes are on the crystal's structure and ground state.", "Another structure of this formula, one built by analogy with a form of Cs₃Y₂Cl₉, in space group R-3c, lies 16 meV per atom below the crystal.", "The magnetic order is undecided, since the lowest states are too close to rank with confidence."]}, "run_times": {"this_property": ["HSE06 single point with band energies (14 atoms, 18 k-points, bands at 2 k-points, spin-polarised): 54 s on 16 vCPUs (Intel Xeon).", "r²SCAN+rVV10 single point with independent-particle optics (14 atoms, 100 k-points, 165 bands, k·p interpolation between the k-points, spin-polarised): 86 s on 16 vCPUs (Intel Xeon).", "r²SCAN+rVV10 single point with independent-particle optics (14 atoms, 100 k-points, 1 k-point for the optics, 62 empty bands, spin-polarised): 76 s on 16 vCPUs (Intel Xeon).", "Together these used 58 vCPU-minutes."]}}